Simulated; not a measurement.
{"formula": "BaMg2(PO4)2", "space_group": "P-3", "property": "refractive index and optical absorption", "method": {"name": "r²SCAN by independent particles, moved to HSE06's gap, without excitons, local fields, phonons or spin–orbit coupling", "program": "dft", "known_error": "In our tests on 54 crystals with direct gaps over 1.2 eV, it missed the refractive index measured below the gap by 3% on average, while Abbe numbers were about a quarter too high, and absorption near the edge was often only half the measured."}, "notes": ["The onsets share the error of HSE06's gap. In our tests on 19 crystals other than halides to which it gave over 6 eV, HSE06 missed the measured gap, mostly an edge of absorption, by 0.65 eV on average, and was usually too narrow.", "The remaining notes are on the crystal's structure and ground state.", "The gap in r²SCAN is typically 20 to 30% too narrow, by our tests."], "structure": {"cell": {"a": 5.338, "c": 8.069}, "sites": [["Ba", "1a", 0, 0, 0], ["Mg", "2d", "1/3", "2/3", 0.3099], ["P", "2d", "1/3", "2/3", 0.7309], ["O", "2d", "1/3", "2/3", 0.5435], ["O", "6g", 0.0337, 0.438, 0.7984]], "relaxed_in": "r²SCAN", "starting_structure": "a calculated one, made by putting other elements into a structure from the Materials Project or the Crystallography Open Database and relaxing it with the learned potential PET-OMat"}, "values": {"refractive_index_at_long_wavelengths": 1.54, "electronic_permittivity": 2.36, "refractive_index_at_589_nm": 1.55, "refractive_index_at_589_nm_by_polarisation": {"across c": 1.54, "along c": 1.55}, "birefringence_at_long_wavelengths": 0.006, "birefringence_at_589_nm": 0.006, "abbe_number": 75, "onset_of_direct_absorption_at_1_per_μm_eV": 7.53, "onset_above_band_gap_eV": 0.89, "onset_of_direct_absorption_at_10_per_μm_eV": 8.38, "direct_absorption_at_589_nm_per_μm": 0, "efficiency_of_an_ideal_solar_cell_0.5_μm_thick_by_direct_absorption_percent": 0.0}, "ground_state": {"method": "r²SCAN", "program": "dft", "energy_above_hull_meV_per_atom": 26, "magnetic_order": "none"}, "notes_on_the_results": {"notes": ["Every transition is moved up by 1.14 eV, which makes the least direct gap 6.64 eV, as in HSE06. That is also its band gap, to within 0.02 eV.", "The transition across r²SCAN's least direct gap, at Γ, is weak: its Kane energy 2|p|²/m is 0.11 eV, as a mean over polarisations (0.16 across c and 0.00 along c). That is summed over the 2 transitions within about 0.03 eV of the lowest. The first transition at that point whose mean Kane energy is 1 eV or more lies 1.46 eV higher.", "Direct absorption that is under 1 per μm, but can still matter in a thick piece, begins at the least direct gap of 6.64 eV.", "Some polarisation reaches 1 per μm at 7.40 eV, and at 8.18 eV all of them do, a spread of 0.79 eV. By axis, it is first reached at 7.40 eV across c and 8.18 eV along c.", "Up to 14 eV, the mean ε₂, smoothed by 0.1 eV, has peaks of 1.7 at 9.0 eV, 2.8 at 10.8 eV and 2.8 at 13.5 eV.", "The remaining notes are on the crystal's structure and ground state.", "The crystal lies 26 meV per atom above another structure of this formula, one from OQMD in space group R-3."]}, "run_times": {"this_property": ["HSE06 single point with band energies (13 atoms, 24 k-points, bands at 2 k-points): 11 s on 16 vCPUs (AMD EPYC).", "r²SCAN single point with independent-particle optics (13 atoms, 81 k-points, 94 bands, k·p interpolation between the k-points): 34 s on 4 vCPUs (AMD EPYC).", "r²SCAN single point with independent-particle optics (13 atoms, 81 k-points, 1 k-point for the optics, 34 empty bands): 12 s on 4 vCPUs (AMD EPYC).", "Together these used 6.0 vCPU-minutes."]}}